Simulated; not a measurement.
{"formula": "Na3SrEu2Sb2As", "space_group": "Amm2", "property": "Mössbauer parameters", "of": {"nucleus": "121Sb"}, "method": {"name": "r²SCAN+rVV10", "program": "dft", "known_error": "In our tests its isomer shifts missed 16 measured ones by 0.5 mm/s on average, and its quadrupole couplings missed 83 measured ones of various elements, three of them Sb's, by 10% in the median."}, "notes": ["The parameters are for atoms at rest. Velocities are for the γ ray of 37.13 keV. The coupling is eQVzz, for the ground level's tabulated quadrupole moment Q of −543 mb (Stone, IAEA, INDC(NDS)-0833, 2021).", "The hyperfine field rests on the calculated magnetic order, leaves out its orbital and dipolar parts, and isn't given as a value. At Sb in Pd₂MnSb it was 15% too large (Phys. Rev. C 13, OSTI 7362589).", "The isomer shift is against InSb, from the density at the nucleus by a straight line that is fitted to the measured shifts of 16 sites. In our tests that line put InSb itself at +0.47 mm/s, and not at zero. How well it ranks similar crystals hasn't been tested.", "Spin–orbit coupling is left out, which can move the gradients at and beside Eu and Sb. In our tests it moved some heavy elements' by next to nothing, and Bi's in Bi₂Se₃ by over half.", "The gradients are those of the magnetic state, whose order, uneven filling of the orbitals or slight distortion can give a site a gradient or an asymmetry that the structure's symmetry forbids.", "The remaining notes are on the crystal's structure and ground state.", "r²SCAN can make the volume of a compound of divalent Eu 5% too small."], "caution": "The crystal's structure or ground state is in some doubt; see the notes after the results.", "values": {"sites": {"Sb": {"isomer_shift_mm_per_s": 1.53, "quadrupole_coupling_mm_per_s": 0.93, "Vzz_1e21_V_per_m2": -2.12, "asymmetry": 0.58, "Vzz_axis": "along a", "contact_hyperfine_field_T": null}}}, "structure": {"cell": {"a": 4.711, "b": 13.92, "c": 7.981}, "sites": [["Na", "2a", 0, 0, 0], ["Na", "4d", 0, 0.1171, 0.352], ["Sr", "2b", 0.5, 0, 0.6402], ["Eu", "4e", 0.5, 0.2005, 0.0361], ["Sb", "4d", 0, 0.1688, 0.7369], ["As", "2b", 0.5, 0, 0.2295]], "relaxed_in": "r²SCAN+rVV10", "starting_structure": "a calculated one from the Open Quantum Materials Database"}, "ground_state": {"method": "r²SCAN+rVV10", "program": "dft", "energy_above_hull_meV_per_atom": 26, "magnetic_order": "ferromagnetic", "kind_of_order_is_decided_in_this_method": false}, "notes_on_the_results": {"notes": ["At Sb the calculation gives a contact hyperfine field of −13.0 T, counted as positive along the crystal's net spin moment.", "By Löwdin's projections, Sb's valence shell holds 1.51 s and 4.18 p electrons, of which the p orbital along the axis of Vzz holds 1.38 electrons, and the two across it 1.40 each on average. These counts move charge from anions to cations, so they compare only between sites with like neighbours, and to about 0.03 electron. In our tests an imbalance of under 0.2 electron followed the gradient poorly. In a few test crystals an s electron was worth about −19 mm/s of shift, and a p electron +1.", "The remaining notes are on the crystal's structure and ground state.", "The magnetic order is undecided, since the lowest states are too close to rank with confidence.", "r²SCAN puts europium's filled 4f states too high, which often closes a gap, and then makes its magnetic order unreliable. In that functional the crystal's electrons nearly fill whole bands, so the real one may well be a semiconductor.", "Spin–orbit coupling takes the ground state's density of states at the Fermi level from 0.01 to 0.09 per eV per atom.", "r²SCAN+rVV10 can choose the wrong magnetic order in a metal."]}, "run_times": {"this_property": ["r²SCAN+rVV10 single point with electric field gradients, 2 runs (9 atoms, spin-polarised): 2.4 min (720 k-points) and 5.6 min (1,620 k-points) on 16 vCPUs (Intel Xeon).", "r²SCAN+rVV10 single point (9 atoms, 360 k-points, spin-polarised): 78 s on 16 vCPUs (AMD EPYC).", "Together these used 2.5 vCPU-hours."]}}